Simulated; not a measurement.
{"formula": "PtSn2", "space_group": "Fm-3m", "property": "dilute substitutional solute", "of": {"solute": "Mn"}, "method": {"name": "r²SCAN supercell, relaxed in a fixed cell and corrected for its strain", "program": "dft", "known_error": "In pure non-magnetic metals, plain r²SCAN missed 22 measured heats of solution by 0.13 eV on average and up to 0.5, 32 changes of volume by 0.6 Å³ and up to 3.8, with transition metals' the worst, and 18 bindings with a vacancy by 0.07 eV and up to 0.2, and all three heats at saturation were 0.3 to 0.7 eV too high; no compound was checked."}, "notes": ["One atom of Mn took the place of one of Sn or Pt in a supercell of 48 atoms that repeats every 11.2 Å, and the atoms were relaxed in the fixed cell. Each of two unlike sites was calculated.", "The values leave out spin–orbit coupling."], "values": {"replaces": "Sn", "heat_of_solution_from_its_element_eV": -0.72, "chemical_potential_of_the_replaced_atom_for_that_heat_from_its_element_eV": -0.07, "heat_of_solution_at_saturation_eV": -0.31, "change_of_volume_Å3_per_solute_atom": -11.8, "solute_moment_μB": 4.4}, "structure": {"cell": {"a": 6.48}, "sites": [["Pt", "4a", 0, 0, 0], ["Sn", "8c", 0.25, 0.25, 0.25]], "relaxed_in": "r²SCAN", "starting_structure": "a measured one from the Crystallography Open Database"}, "ground_state": {"method": "r²SCAN", "program": "dft", "energy_above_hull_meV_per_atom": 0, "magnetic_order": "none"}, "notes_on_the_results": {"notes": ["Its heat of solution on Sn is −0.72 eV, counted from antiferromagnetic δ-Mn (space group Im-3m, lower in r²SCAN than its usual form), so dissolving it gives off heat. That is for the growth of the host that favours the solute most, with a chemical potential, counted from the element at 0 K, of −0.07 eV for Sn, in equilibrium with solid Pt₂Sn₃ from the Materials Project. The heat would be 0.14 eV on Pt, in the growth that favours each. So those differences needn't be site preferences. The Mn prefers the site of Sn to that of Pt by 1.01 eV where the host is grown poorest in Sn, and the site of Sn to that of Pt by 0.79 eV where it is poorest in Pt. At saturation the heat on Sn is −0.31 eV, with chemical potentials, counted from the elements at 0 K, of −0.34 eV for Mn and 0.00 eV for Sn, in equilibrium with solid MnPtSn from the Materials Project. With little or no cost even then, it may dissolve far beyond the dilute limit, or form a compound that isn't listed.", "With the Mn on Sn, relaxing moves the nearest atoms: 4 Pt by 0.02 Å outwards; 6 Sn by 0.10 Å inwards. The Mn stays on the site, and as nearest neighbours has 4 Pt at 2.82 Å and 6 Sn at 3.14 Å. By the cell's stress and the host's bulk modulus, each atom of Mn would shrink the crystal by 11.8 Å³, or 52% of a mean atom's volume. For the fixed cell's strain, 0.03 eV has been taken off its energy there. The Mn has a moment of 4.36 μB. A real solute's may fluctuate or be screened, which this calculation can't show, and its size and heat depend on it. The cell has a net moment of 4.85 μB, along the solute's.", "On Pt the Mn would change the volume by +0.0 Å³, has a moment of 3.61 μB, and has 8 Sn at 2.82 Å.", "No site between the atoms was calculated. Each cell was relaxed again after the Mn had been pushed 0.3 Å off its place, so that no symmetry could hold it. That gained no more than 0.02 eV. A lower form may still have been missed. Zero-point motion and the entropy of vibrations are left out."]}, "run_times": {"this_property": ["Choice of a supercell: 2 s on 16 vCPUs (Intel Xeon).", "r²SCAN single point, 3 runs (3 atoms, 2,000 k-points): 8 to 9 s each on 4 vCPUs (Intel Xeon), summing to 25 s.", "r²SCAN single point, 4 runs (48 atoms, spin-polarised): from 19 s (3×3×3 k-mesh) to 1.9 min (5×5×5 k-mesh) on 16 vCPUs, summing to 3.2 min.", "r²SCAN relaxation in a fixed cell, 8 runs (48 atoms, 3×3×3 k-mesh): from 12 s (3 steps) to 5.5 min (spin-polarised, 5 steps) on 16 vCPUs, summing to 9.2 min.", "Together these used 3.3 vCPU-hours.", "Its runs, timed or not, include those on the perfect crystal, but not any shared ones behind its elements' energies and its competing phases."]}}